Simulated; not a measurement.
{"formula": "MnNpO4", "space_group": "Cmmm", "property": "electric field gradients and quadrupole couplings", "method": {"name": "r²SCAN+U (U = 1.7 eV on Mn and 1 eV on Np)", "program": "dft", "known_error": "In our tests on 74 crystals, none a known magnet or with a U, 83 quadrupole couplings lay typically 10% from the measured ones, but small ones can be far off, and in four salts with nearly degenerate d orbitals Fe's Mössbauer splittings were mostly 1.6 to 3 times too large."}, "notes": ["The gradients are for atoms at rest. Vzz is the tensor's principal value of largest size. A coupling is the size of eQVzz/h, for the isotope's tabulated quadrupole moment Q (Stone, IAEA, INDC(NDS)-0833, 2021). A site's number counts its element's sites in the structure's order.", "Spin–orbit coupling is left out, which can move the gradients at and beside Np. In our tests it moved some heavy elements' by next to nothing, and Bi's in Bi₂Se₃ by over half.", "The gradients are those of the magnetic state, whose order, uneven filling of the orbitals or slight distortion can give a site a gradient or an asymmetry that the structure's symmetry forbids. Where it makes a site's atoms differ, the largest is given. An NQR line leaves out the hyperfine field of that order, which would split it.", "The remaining notes are on the crystal's structure and ground state.", "The ground state's moments on neptunium are the spins alone, without the orbital moments that spin–orbit coupling brings. The real moments on neptunium, and their order, may be quite different, or they may vanish.", "r²SCAN+U can choose the wrong magnetic order, or give one to a crystal that really has none."], "caution": "Some of these results are doubtful; see the notes after them.", "values": {"sites": {"Mn": {"Vzz_1e21_V_per_m2": -3.58, "asymmetry": 0.86, "Vzz_axis": "along b (towards a neighbouring O)", "isotope": "55Mn", "quadrupole_coupling_size_MHz": 28.6, "highest_NQR_line_MHz": 7.73}, "Np": {"Vzz_1e21_V_per_m2": null}, "O1": {"Vzz_1e21_V_per_m2": -4.08, "asymmetry": 0.44, "isotope": "17O", "quadrupole_coupling_size_MHz": 2.53, "highest_NQR_line_MHz": 0.731}, "O2": {"Vzz_1e21_V_per_m2": -5.21, "asymmetry": 0.6, "isotope": "17O", "quadrupole_coupling_size_MHz": 3.23, "highest_NQR_line_MHz": 0.912}}}, "structure": {"cell": {"a": 6.604, "b": 6.558, "c": 3.488}, "sites": [["Mn", "2a", 0, 0, 0], ["Np", "2c", 0.5, 0, 0.5], ["O", "4h", 0.2015, 0, 0.5], ["O", "4i", 0, 0.2995, 0]], "relaxed_in": "r²SCAN+U (U = 1.7 eV on Mn and 1 eV on Np)", "starting_structure": "a calculated one, made by putting other elements into a structure from the Materials Project or the Crystallography Open Database and relaxing it with the learned potential PET-OMat"}, "ground_state": {"method": "r²SCAN+U", "program": "dft", "energy_above_hull_meV_per_atom": 79, "magnetic_order": "ferromagnetic", "kind_of_order_is_decided_in_this_method": false}, "notes_on_the_results": {"notes": ["In 10²¹ V/m², Vzz comes out as −56.2 (asymmetry 0.48) at Np. That isn't given as a value, since the f shell may be partly filled, and this calculation can't be relied on for which of its orbitals are filled.", "By Löwdin's projections, Mn's d orbitals hold 5.07 electrons, and dxy + dx²−y² − (dxz + dyz)/2 − dz² is +0.14, with z along the axis of Vzz. These counts move charge from anions to cations, so they compare only between sites with like neighbours, and to about 0.03 electron. A positive imbalance makes Vzz more positive, but uneven p orbitals, which aren't counted, often outweigh it.", "At O1 and O2, a coarser mesh of k-points may change the gradient by up to a quarter, or by 0.04 × 10²¹ V/m² where it is small.", "Where the asymmetry is near 1, Vzz's sign and axis say little.", "The remaining notes are on the crystal's structure and ground state.", "The electrons with a U may settle in several states, and this is the lowest that a search found in this cell.", "The crystal comes out as a metal with its U, which suits insulators: a U favours moments, and an order of charges or orbitals that would open a gap can be missed."]}, "run_times": {"this_property": ["r²SCAN+U single point with electric field gradients, 2 runs (6 atoms, spin-polarised): 28 s (2,352 k-points) and 75 s (5,184 k-points) on 16 vCPUs (AMD EPYC).", "r²SCAN+U single point (6 atoms, 1,152 k-points, spin-polarised): 2.8 min on 4 vCPUs (Intel Xeon).", "Together these used 39 vCPU-minutes."]}}